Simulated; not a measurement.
{"formula": "Bi2FeO6", "space_group": "P4_2/mnm", "property": "band gap", "method": {"name": "HSE06, without phonons or spin–orbit coupling", "program": "dft", "known_error": "In our tests HSE06 left no gap in two magnets that are measured to have one of about 1 eV or more."}, "notes": ["The calculation keeps the crystal's symmetry, so it could miss a gap that needs orbitals or charges to order, or atoms to pair.", "The remaining notes are on the crystal's structure and ground state.", "r²SCAN+U can choose the wrong magnetic order, or give one to a crystal that really has none."], "caution": "The crystal's structure or ground state is in some doubt; see the notes after the results.", "structure": {"cell": {"a": 4.876, "c": 9.916}, "sites": [["Bi", "4e", 0, 0, 0.3335], ["Fe", "2a", 0, 0, 0], ["O", "4f", 0.2962, 0.2962, 0], ["O", "8j", 0.3122, 0.3122, 0.3415]], "relaxed_in": "r²SCAN+U (U = 2.5 eV on Fe)", "starting_structure": "a guess, made by putting other elements into another crystal's structure, and relaxing or resizing it with learned potentials"}, "values": {"band_gap_eV": 0.0, "sizes_of_the_largest_moments_within_atomic_spheres_μB": {"Fe": 4.02}}, "ground_state": {"method": "r²SCAN+U", "program": "dft", "energy_above_hull_meV_per_atom": 65, "band_gap_eV": 0.0, "band_gap_with_spin_orbit_eV": 0.0, "magnetic_order": "ferromagnetic"}, "notes_on_the_results": {"notes": ["Neither spin has a gap at the Fermi level in HSE06.", "The remaining notes are on the crystal's structure and ground state.", "The crystal comes out as a metal with its U, which suits insulators: a U favours moments, and an order of charges or orbitals that would open a gap can be missed."]}, "run_times": {"this_property": ["HSE06 single point with band energies, 2 runs (18 atoms, 64 k-points, bands at 4 k-points, spin-polarised): 3.6 to 4.5 min each on 16 vCPUs (AMD EPYC).", "PBEsol+U single point, 2 runs (18 atoms, 18 k-points, spin-polarised): 8 to 10 s each on 4 vCPUs (AMD EPYC).", "PBEsol+U search for the lowest filling of the orbitals (18 atoms, 18 k-points, spin-polarised, light settings): 7 s on 4 vCPUs (AMD EPYC).", "Together these used 2.2 vCPU-hours."]}}